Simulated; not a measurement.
{"formula": "SrPtAg", "space_group": "P2_1/c", "property": "Bader charges", "method": {"name": "r²SCAN, with Bader's analysis of the density", "program": "our DFT code", "known_error": "In our tests on over 100 crystals, our DFT code's and VASP's mean charges of an element differed by 0.01 e in the median, and by about 0.3 e at most, in perchlorates, where our DFT code's match a calculation with all the electrons."}, "notes": ["A Bader charge is not an oxidation state: in a salt it's usually smaller, and in an alloy it also counts how the atoms share the space.", "Our own script averages the atoms' charges, and gives any maximum of the density on a bond between two like atoms of a non-metal or metalloid to those atoms.", "Electrons between the atoms, as in an electride, count as an atom's unless the density has a maximum there.", "The values leave out spin–orbit coupling."], "values": {"mean_charges_e": {"Sr": 1.38, "Pt": -1.09, "Ag": -0.29}, "mean_basin_volumes_Å3": {"Sr": 19.0, "Pt": 27.7, "Ag": 24.2}}, "structure": {"cell": {"a": 6.638, "b": 5.711, "c": 8.031, "beta": 111.43}, "sites": [["Sr", "4e", 0.1884, 0.1101, 0.3765], ["Pt", "4e", 0.1801, 0.616, 0.5311], ["Ag", "4e", 0.4204, 0.5968, 0.3062]], "relaxed_in": "r²SCAN", "starting_structure": "a calculated one from the Alexandria database"}, "ground_state": {"method": "r²SCAN", "program": "our DFT code", "energy_above_hull_meV_per_atom": 62, "magnetic_order": "none"}, "run_times": {"this_property": ["Our DFT code, r²SCAN single point with Bader charges (12 atoms, 336 k-points): 14 s on 16 vCPUs (AMD EPYC)."]}}